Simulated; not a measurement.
{"property": "XPS core-level shifts at a defect", "host": "monoclinic HfO₂", "formula": "HfO2", "space_group": "P2_1/c", "defect": "Ba on a site of Hf next to Sn on a site of Hf", "symbol": "Ba_Hf–Sn_Hf(-2)", "charge": -2, "series": ["Core-level shifts of Ba in monoclinic HfO₂", "Core-level shifts of Sn in monoclinic HfO₂", "Core-level shifts of the host's atoms around a guest on a site of Hf next to Sn on a site of Hf in monoclinic HfO₂"], "method": "Every value is calculated by DFT, and not measured, in the plane-wave PAW program VASP 6.6.1. The cell has 144 sites, on a lattice from r²SCAN in our DFT code, with one mean-value k-point, a cutoff of 410 eV and the PAW files Ba_sv, Hf_sv_GW, O and Sn_d. The start is the lowest state of this charge in an earlier search of many sites, shapes and spins, in r²SCAN and HSE06. Its relaxation is in the meta-GGA r²SCAN, as a closed shell. That state's bonds, charges and core levels are used to choose at most three atoms, within 5.5 Å of the defect. On that structure, r²SCAN, the screened hybrid HSE06 and the GGA PBEsol give each one's binding energy as the difference of two total energies (ΔSCF), without and with a whole core hole. Its electron leaves the cell, the valence electrons relax, and the atoms and the other core electrons are held. The hole has no spin, and there is no spin–orbit coupling. Such an energy holds a constant of the PAW file, so only its shift is given, from a reference in the same supercell. Our own code aligns each cell with the perfect one by its far atoms' core levels, and takes out the potential of a charged defect's images, as Kumagai and Oba's point charges (Phys. Rev. B 89, 195205) in the crystal's calculated static permittivity. Bader charges are from critic2, with the smooth valence density summed in the whole density's basins, so they can differ from all-electron ones. The warm-ups start from neutral atoms' density, which in a charged cell draws a harmless warning from VASP's mixer (BRMIX).", "definitions": "A positive shift is to a higher binding energy. It's that between two peaks of one sample, with one Fermi level, in the limit of few defects. A defect that moves the Fermi level also moves all the peaks together, which isn't counted. A charged defect's own potential is counted, with no screening by free carriers or by a nearby defect of the other sign. The initial-state part is from the Kohn–Sham core level in the ground state, and the screening part is the rest, which is negative where the electrons screen the hole better than at the reference. The final state is the one that an SCF with a closed shell reached, and there are no satellites, widths or intensities. Few atoms lie beside a dilute defect, so a shift doesn't show that its peak could be seen. A small v is a vacancy.", "lab_check": "This method missed its lab check, whose mark was a mean miss of 25%. On 36 shifts of a host's atom with one or two known bonds changed, r²SCAN's mean miss was 0.63 eV, or 56% of the measured shifts' mean size (59% in HSE06 and 52% in PBEsol). Of the 34 that were measured at 0.3 eV or more, it gave 33 the right sign and 1 almost no shift, but it gave the smaller shift of Si–H in silicon the wrong sign. All are lines of O, C, Si, Ge or As, so no metal's line was checked, and none was measured at a lone defect in a bulk crystal. They are of the same bond at a surface, at an interface or in a film, where its strain, screening and charge differ. Our shift was too large in 13 of the 14 where our defect was charged (mostly O–H), and too small in 15 of the 22 where it was neutral. On 6 shifts between two forms of a guest, mostly in heavily doped or implanted samples, r²SCAN's mean miss was 2.55 eV (89%), with every sign right. Most of that miss is from two shifts in SiO₂ between forms of opposite charge, which it made about 2.5 times too large.", "known_error": "In our tests in r²SCAN, a cell about twice as large moved 35 shifts at 16 charged defects by a mean 0.02 eV (1.5% of their mean size) and at most 0.08, and 12 shifts at 6 neutral ones by a mean 0.04 eV (6%) and at most 0.15, at a deep defect in silicon. A cutoff of 600 eV with harder PAW files for the light elements moved 20 shifts by a mean 0.01 eV (0.7%). Like atoms' core levels in the perfect cells differ by up to 0.04 eV, and mostly by under 0.01, so a shift of under 0.1 eV means little. Searching 61 defects again, with three times the random moves, found a lower state at 7 of their 183 stable charges (4%).", "lines": [{"line": "Ba 3d", "atom": "Ba1", "which": "the defect's own Ba", "neighbours_in_r²SCAN": "7 O at 2.39 to 2.65 Å", "Bader_charge_in_r²SCAN_e": 1.56, "against": "the line of Ba_Hf(-2) in the same crystal", "shift_eV": {"r²SCAN": 0.14, "HSE06": 0.15, "PBEsol": 0.13}, "agreement_between_methods": "The three methods agree on the sign. They span 0.02 eV, or 14% of their mean size.", "parts_in_r²SCAN_eV": {"initial_state": 0.13, "screening": 0.01}, "alignment_and_images_included_in_r²SCAN_eV": 0.04, "reference_sites_in_r²SCAN": [{"neighbours": "7 O at 2.36 to 2.61 Å", "Bader_charge_e": 1.56}]}, {"line": "Sn 3d", "atom": "Sn2", "which": "the defect's own Sn", "neighbours_in_r²SCAN": "6 O at 1.95 to 2.17 Å", "Bader_charge_in_r²SCAN_e": 2.54, "against": "the line of Sn_Hf(0) in the same crystal", "shift_eV": {"r²SCAN": -0.5, "HSE06": -0.51, "PBEsol": -0.46}, "agreement_between_methods": "The three methods agree on the sign. They span 0.05 eV, or 10% of their mean size.", "parts_in_r²SCAN_eV": {"initial_state": -0.54, "screening": 0.04}, "alignment_and_images_included_in_r²SCAN_eV": -0.36, "reference_sites_in_r²SCAN": [{"neighbours": "7 O at 2.04 to 2.39 Å", "Bader_charge_e": 2.56}]}, {"line": "O 1s", "atom": "O3", "which": "the O whose bonds the defect changes most, or one of several such, which is on or near a site of its own, 1.9 Å from the nearest part of the defect", "neighbours_in_r²SCAN": "1 Sn at 1.95 Å, 1 Hf at 2.02 Å and 1 Ba at 2.39 Å", "Bader_charge_in_r²SCAN_e": -1.3, "against": "the line of O on the same kind of site in the perfect crystal", "shift_eV": {"r²SCAN": -0.81, "HSE06": -0.81, "PBEsol": -0.78}, "shift_from_the_mean_line_of_all_its_sites_eV": {"r²SCAN": -1.05, "HSE06": -1.07, "PBEsol": -1.02}, "agreement_between_methods": "The three methods agree on the sign. They span 0.03 eV, or 4% of their mean size.", "parts_in_r²SCAN_eV": {"initial_state": -0.81, "screening": 0.0}, "alignment_and_images_included_in_r²SCAN_eV": -0.34, "reference_sites_in_r²SCAN": [{"share": 0.5, "neighbours": "4 Hf at 2.14 to 2.25 Å", "Bader_charge_e": -1.35, "shift_from_the_mean_eV": 0.24}, {"is_this_atom's": true, "share": 0.5, "neighbours": "3 Hf at 2.04 to 2.14 Å", "Bader_charge_e": -1.29, "shift_from_the_mean_eV": -0.24}]}], "structure_in_r²SCAN": {"shape": "One Ba lies 0.30 Å from a 7-fold site of Hf, with 7 O at 2.39 to 2.65 Å. One Sn lies on a 7-fold site of Hf, with 6 O at 1.95 to 2.17 Å. Those two atoms are 3.75 Å apart.", "largest_force_eV_per_Å": 0.04, "triplet_above_the_closed_shell_at_this_structure_and_k_point_eV": 4.29, "nearest_and_most_shifted_atoms": {"columns": "atom, x, y and z (Å from the defect's middle), Bader charge (e), and initial-state shift (eV; Ba 3d, Hf 4f, O 1s and Sn 3d) from its own site in the perfect crystal, or for one of the defect's own atoms from its reference", "rows": ["Ba1 1.357 1.275 -0.231 +1.56 +0.13", "Sn2 -1.357 -1.274 0.231 +2.54 -0.54", "O3 -0.779 0.323 -0.717 -1.30 -0.81", "O4 0.463 -2.155 0.381 -1.31 -0.01", "O5 -2.049 -2.494 -1.303 -1.35 +0.00", "O6 -2.436 -2.701 1.300 -1.34 +0.14", "O7 -0.550 -0.447 1.999 -1.32 -0.11", "O8 -2.940 -0.053 1.062 -1.36 -0.24", "O9 0.383 3.370 0.398 -1.28 -1.04", "O10 2.427 -0.227 1.331 -1.33 -0.77", "O11 0.684 2.139 -2.529 -1.29 -0.94", "O12 2.839 -0.266 -1.623 -1.33 -0.68", "O13 2.787 2.640 1.467 -1.35 -0.81", "O14 3.245 2.685 -1.454 -1.35 -0.83", "O15 -2.866 0.090 -1.824 -1.30 -1.28", "Hf16 1.180 -1.561 2.324 +2.63 -0.43", "Hf17 -1.012 1.018 -2.604 +2.62 -0.71"]}, "references": {"Ba_Hf(-2)": "One Ba lies on a 7-fold site of Hf, with 7 O at 2.36 to 2.61 Å.", "Sn_Hf(0)": "One Sn lies on a 7-fold site of Hf, with 7 O at 2.04 to 2.39 Å."}, "primitive_cell_Å": ["5.1136 0.0000 -0.0068", "0.0000 5.1816 0.0000", "-0.8647 0.0000 5.2237"], "supercell_matrix": [[-1, 2, -1], [1, 2, 1], [2, -1, -1]], "nearest_image_Å": 12.4}, "run_times": ["r²SCAN relaxation in VASP, with core levels and a triplet's single point, 3 runs (144 atoms): 1,025 to 2,510 s each on 16 vCPUs (AMD EPYC, Intel Xeon).", "r²SCAN relaxation of the perfect cell in VASP, with core levels and Bader charges (144 atoms): 341 s on 16 vCPUs (AMD EPYC).", "r²SCAN single point in VASP, and its Bader charges in critic2, 4 runs (144 atoms): 269 to 318 s each on 16 vCPUs (AMD EPYC).", "r²SCAN single points without a core hole and with each, in VASP, from a semilocal warm-up, 4 runs (144 atoms): 470 to 1,001 s each on 16 vCPUs (AMD EPYC, Intel Xeon).", "HSE06 single point without a core hole, in VASP, from a semilocal warm-up, 4 runs (144 atoms): 1,096 to 2,700 s each on 16 vCPUs (AMD EPYC, Intel Xeon).", "HSE06 single point with a core hole, in VASP, from a semilocal warm-up, 7 runs (144 atoms): 1,254 to 2,355 s each on 16 vCPUs (AMD EPYC, Intel Xeon).", "PBEsol single points without a core hole and with each, in VASP, from a semilocal warm-up, 4 runs (144 atoms): 199 to 734 s each on 16 vCPUs (AMD EPYC, Intel Xeon).", "PBEsol single point without a core hole, in VASP, from a semilocal warm-up (144 atoms): 222 s on 16 vCPUs (AMD EPYC)."]}